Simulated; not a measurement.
{"formula": "Cu2Si", "space_group": "Immm", "property": "optical response and colour of a metal", "method": {"name": "r²SCAN", "program": "dft", "known_error": "In our tests on 21 metals, its reflectance near 633 nm missed the measured one by 4 percentage points in the median, but by 19 to 28 in copper, TiN and AuAl₂, and in an earlier test by 38 in VN."}, "notes": ["The spectrum is that of independent particles, without local fields or spin–orbit coupling. The free electrons' damping isn't calculated, but taken as 0.1 eV. The transitions between bands are smeared by 0.1 eV, and their lifetimes, which would smooth peaks and dips, are left out.", "A reflectance is a flat surface's at normal incidence, and the colour is that of its mirror reflection in daylight. They and ε are means over polarisations. The film is free-standing and has that mean ε, and the sunlight is AM1.5G. The sphere is far smaller than the wavelength, and a value for a range is a mean over photon energy. The dip is the lowest clear local minimum from 390 to 750 nm, and its place is only rough.", "r²SCAN puts the filled d bands of Cu too high, so any transitions from them begin too low, in a true metal by some tenths of an eV.", "The lowest plasmon is taken as the first energy at which ε₁ rises through zero with an ε₂ under 2, or under 5 if that zero is sharp."], "values": {"unscreened_plasma_energy_of_free_electrons_eV": 7.37, "least_unscreened_plasma_energy_over_polarisations_eV": 5.67, "polarisation_of_plasmon_and_onset": "along a", "lowest_plasmon_eV": null, "interband_onset_eV": null, "reflectance_percent": {"450 nm": 62, "550 nm": 68, "633 nm": 64, "650 nm": 65}, "permittivity_at_633_nm": {"ε1": -11, "ε2": 14}, "dip_in_reflectance": {"wavelength_nm": 620, "reflectance_percent": 64}, "interband_ε2": {"0.5 eV": 82, "0.75 eV": 69, "1 eV": 49, "1.25 eV": 30, "1.5 eV": 19, "2 eV": 14, "3 eV": 11, "5 eV": 8.3}, "plasmonic_quality_−ε1/ε2_at_633_nm": 0.82, "colour_CIELAB": {"L*": 85, "a*": -4, "b*": 3, "C*": 5}, "sunlight_absorbed_by_an_opaque_piece_percent": 26, "daylight_through_a_10_nm_film_percent": 26, "width_of_hyperbolic_range_eV": 0.0, "absorption_of_a_small_sphere_in_water_um2_per_um3": {"400 to 700 nm": 15, "700 to 1350 nm": 3.2}, "mean_interband_ε2_from_800_to_2500_nm": 48}, "structure": {"cell": {"a": 2.734, "b": 3.537, "c": 7.402}, "sites": [["Cu", "4i", 0, 0, 0.3329], ["Si", "2a", 0, 0, 0]], "relaxed_in": "r²SCAN", "starting_structure": "a calculated one from the Alexandria database"}, "ground_state": {"method": "r²SCAN", "program": "dft", "energy_above_hull_meV_per_atom": 101, "magnetic_order": "none"}, "notes_on_the_results": {"notes": ["The free electrons' plasma energy is 7.37 eV (8.4 along a, 7.8 along b and 5.7 along c). The plasmon is given for light polarised along a, where the crystal conducts best. That polarisation's ε₁ first rises through zero at 5.00 eV, but with an ε₂ of 6.2 that is too damped to count as a plasmon. That polarisation has no plasmon up to 18 eV.", "For light polarised along a, the ε₂ of the transitions between bands is already over 1 at 0.3 eV, the lowest energy that is looked at, so no onset is given.", "At 633 nm, by axis, ε is −29 + 11i along a, −6.6 + 16i along b and 2.1 + 13i along c. Depending on the polarisation, it reflects 88% along a, 60% along b and 44% along c, a contrast of 43 points by the unrounded values.", "The absorption of a small sphere of it in water has no strong, clear peak between 0.5 and 5 eV, but rises to 57 μm² per μm³ by 5 eV. The sphere's plasmon needs ε₁ near −3.5 and a small ε₂.", "From 1.90 eV to 2.96 eV, ε₁ is negative for one polarisation and positive for another, and that is the widest of several such stretches. But to count as hyperbolic it has to be larger in size than ε₂ in both, and no such range is 0.05 eV wide. Within that stretch it comes nearest at 2.08 eV, where ε is −25 + 9.7i along a, −6.1 + 20i along b and 4.3 + 16i along c."]}, "run_times": {"this_property": ["r²SCAN single point with independent-particle optics (3 atoms, 1,728 k-points, 13 empty bands, k·p interpolation between the k-points): 11 min on 4 vCPUs (AMD EPYC)."]}}